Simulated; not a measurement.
{"formula": "Ge4SeS3", "space_group": "P-1", "property": "point defect", "of": {"defect": "Fe on Ge's site", "site": ["Ge", "2i", 0.3783, 0.2492, 0.8776]}, "method": {"name": "HSE06 supercell at one k-point, with the atoms relaxed from where r²SCAN+rVV10 left them after a search in PBEsol, and corrected for its size", "program": "VASP 6.6.1, with our DFT code for the band gap and the permittivities, and pydefect 0.10.1 for the correction", "known_error": "Twelve levels of V to Ni in five semiconductors, none an oxide or halide, lay 0.2 eV too near the valence band on average and up to 0.75; those tests had no relaxation in the hybrid."}, "notes": ["An electron that might trap itself beside it wasn't sought. Only the nearest neighbours are listed, so longer bonds may be left out. An element's sites are numbered in the order in which the structure lists them.", "The remaining notes are on the crystal's structure and ground state.", "The gap in r²SCAN+rVV10 is typically 20 to 30% too narrow, by our tests."], "caution": "Some of these results are doubtful; see the notes after them.", "values": {"host_band_gap_eV": 1.64, "stable_charges": [0, -2], "further_charges_may_be_stable": true, "transition_levels": [{"charges": "0/-2", "above_valence_band_eV": 1.4, "below_conduction_band_eV": 0.24}]}, "structure": {"cell": {"a": 5.772, "b": 5.772, "c": 11.264, "alpha": 101.97, "beta": 101.65, "gamma": 101.43}, "sites": [["Ge", "2i", 0.114, 0.2517, 0.117], ["Ge", "2i", 0.2436, 0.624, 0.6295], ["Ge", "2i", 0.2426, 0.8628, 0.3712], ["Ge", "2i", 0.3783, 0.2492, 0.8776], ["Se", "2i", 0.2989, 0.2984, 0.3498], ["S", "2i", 0.194, 0.2135, 0.6569], ["S", "2i", 0.2077, 0.6945, 0.1495], ["S", "2i", 0.2967, 0.8087, 0.8512]], "relaxed_in": "r²SCAN+rVV10", "starting_structure": "an ordered model of a disordered alloy, made by putting other elements into a structure from the Materials Project or the Crystallography Open Database and relaxing it with the learned potential PET-OMat"}, "ground_state": {"method": "r²SCAN+rVV10", "program": "our DFT code", "energy_above_hull_meV_per_atom": 27, "magnetic_order": "none"}, "notes_on_the_results": {"notes": ["Charges from +2 to −4 were calculated, in a supercell of 64 atoms whose images lie 11.5 Å apart. There, at one mean-value k-point, away from Γ, VASP relaxed 123 defect structures with PBEsol, and then, with r²SCAN+rVV10, the best at each charge that the defect held. A relaxation stops, often at its first step in the second functional, once it is predicted to gain under 4 meV more in the first or 8 meV in the second, and that gain is counted. One that runs out of steps may have up to 50 meV left. The size correction (after Kumagai and Oba) uses a static permittivity of 17 to 21 by axis. Each of three sites of Ge had its own search through the charges. The numbers here are for the site Ge4, on which the defect costs least in r²SCAN+rVV10, to within 0.1 eV, in mid-gap. Of the four sites that Ge has, only three were calculated.", "VASP then relaxed the perfect cell and six of the defect's structures in HSE06, on the same lattice but without dispersion forces. The perfect cell's atoms moved by up to 0.02 Å, which gained 0.02 eV, and the defect's structures were given the same moves beforehand. The valence-band top is the perfect cell's highest level, moved by r²SCAN's step from its k-point to the true top. The gap of 1.64 eV is HSE06's by our DFT code on r²SCAN's structure, plus the 0.01 eV by which relaxing widened it at the cell's k-point.", "With r²SCAN+rVV10, VASP also ran the states that are stable or nearly so in a larger supercell, of 144 atoms whose images lie 15.3 Å apart, but at a charge of +1, a carrier that was held in the first cell didn't stay localised there. So they all keep the first cell's energies, of which that state's is less sure than usual.", "As the Fermi level rises through the gap, the defect's charge goes from 0 to −2. (0/−2) lies 1.40 eV above the valence-band top and 0.24 eV below the conduction-band bottom. It takes more than one electron at once, but there the charge −1 lies 0.08 eV higher, so near that a negative U isn't shown. No positive state was found to be stable in the gap.", "Counting from the valence-band top, the study from r²SCAN+rVV10's energies, in HSE06's gap of 1.63 eV on r²SCAN's structure, has (0/−1) at 1.13 eV; (−1/−2) at 1.38 eV; (−2/−3) at 1.47 eV.", "At a charge of 0, with four unpaired electrons and 95% of the atoms' spin on one Fe, it has 4 S at 2.37 to 2.62 Å, where Ge had 3 S at 2.43 Å, and lies 0.7 Å off the site. At a charge of −2, with four unpaired electrons and 93% of the atoms' spin on one Fe, it has 4 S at 2.41 to 2.75 Å and 2 Ge at 2.63 to 2.82 Å, where Ge had 3 S at 2.43 Å, and lies 0.7 Å off the site.", "In HSE06 some of the charge is in a band at a charge of −4, so that state is left out.", "The defect's own relaxation in HSE06 gained 0.02 eV at +1, 0.05 eV at 0, 0.04 eV at −1, 0.07 eV at −2 and 0.04 eV at −3.", "The following capture's numbers are only for information, and aren't settled, since one of its two states isn't counted as stable. At a charge of −2 the defect can capture a hole from the valence-band top, which frees 1.32 eV. The atoms then move, by 7.1 amu^½ Å in mass-weighted distance, and give 0.41 eV to phonons, so the emission peaks at 0.91 eV. By the forces that set off that motion, the phonons' mean energy is 17 meV, and so the Huang–Rhys factor is 24. That makes the band 0.20 eV wide at half its height in the cold, and 0.35 eV at 300 K. The two states' parabolas cross 0.50 eV up, which is the classical barrier to capture without light. Any error in HSE06's gap passes into these energies. This capture is at the level (−1/−2), 1.32 eV above the valence-band top and 0.33 eV below the conduction-band bottom. That isn't among the levels above, since the state at a charge of −1 misses being stable by 0.08 eV where it comes nearest. In that state, with three unpaired electrons and 96% of the atoms' spin on one Fe, it has 4 S at 2.41 to 2.57 Å, where Ge had 3 S at 2.43 Å, and lies 0.7 Å off the site.", "Where Fe has a partly filled d or f shell, its levels are less sure, since its starting structures and spins are r²SCAN's, and a hybrid too can misplace such a shell. That near the conduction-band bottom, and at so high a charge, (0/−2) may not lie in the gap at all, given the error of the correction for the cell's size.", "The levels on the other sites are only for information, and are from r²SCAN+rVV10's energies, counted from HSE06's valence-band top. On Ge1 it costs 0.02 eV less in mid-gap, and has (0/−1) at 1.11 eV; (−1/−2) at 1.34 eV; (−2/−3) at 1.48 eV. On Ge3 it costs 0.06 eV more in mid-gap, and has (+1/0) at 0.03 eV; (0/−1) at 1.18 eV; (−1/−2) at 1.45 eV."]}, "run_times": {"this_property": ["Our DFT code, r²SCAN single point, 2 runs (16 atoms): 17 s (32 k-points) and 72 s (120 k-points) on 4 vCPUs (Intel Xeon).", "Our DFT code, r²SCAN single point with band energies (16 atoms, 32 k-points, bands at 139 k-points): 3 s on one H100 GPU.", "Our DFT code, r²SCAN single point with band energies, 3 runs (16 atoms): from 23 s (32 k-points, bands at 15 k-points) to 30 s (64 k-points, bands at 4 k-points) on 4 vCPUs (Intel Xeon), summing to 81 s.", "Our DFT code, HSE06 single point with band energies (16 atoms, 60 k-points, bands at 6 k-points): 4.5 min on 32 vCPUs (AMD EPYC).", "Our DFT code, r²SCAN DFPT Γ-point phonons, permittivity and Born charges with their ground state (16 atoms, 84 k-points, further k-points of its own for the field's response): 2.9 min on 16 vCPUs (AMD EPYC).", "pydefect, finite-size charge corrections, 149 runs: 1 to 4 s each on 4 vCPUs, summing to 5.4 min.", "Its runs, timed or not, include those on the perfect crystal, and the semilocal search for the defect's structures."]}}